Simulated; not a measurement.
{"formula": "C6H8N2O4S", "space_group": "P2_1/m", "property": "electric field gradients and quadrupole couplings", "method": {"name": "r²SCAN+rVV10", "program": "dft", "known_error": "In our tests on 74 crystals, 83 quadrupole couplings of various elements lay typically 10% from the measured ones, and within 25% four times in five, though small ones can be far off."}, "notes": ["The gradients are for atoms at rest. Vzz is the tensor's principal value of largest size. A coupling is the size of eQVzz/h, for the isotope's tabulated quadrupole moment Q (Stone, IAEA, INDC(NDS)-0833, 2021). A site's number counts its element's sites in the structure's order.", "Our tests had no ²H, and no ¹⁴N in a molecule. Where water or a CH₃, NH₃ or NH₄ group turns, a measured coupling is an average, and can be far smaller.", "The remaining notes are on the crystal's structure and ground state.", "In a crystal of molecules, the gap in r²SCAN+rVV10 was typically 35 to 45% narrower than by G₀W₀ in our tests."], "caution": "Some of these results are doubtful; see the notes after them.", "structure": {"cell": {"a": 6.328, "b": 6.234, "c": 10.496, "beta": 90.33}, "sites": [["C", "2e", 0.0088, 0.25, 0.0146], ["C", "2e", 0.4039, 0.25, 0.636], ["C", "2e", 0.4822, 0.25, 0.4996], ["C", "2e", 0.5682, 0.25, 0.7428], ["C", "2e", 0.7792, 0.25, 0.182], ["C", "2e", 0.9628, 0.25, 0.2473], ["H", "2e", 0.2305, 0.25, 0.8757], ["H", "2e", 0.622, 0.25, 0.2219], ["H", "2e", 0.6846, 0.25, 0.9838], ["H", "2e", 0.7541, 0.25, 0.5733], ["H", "2e", 0.9588, 0.25, 0.8237], ["H", "2e", 0.99, 0.25, 0.3484], ["H", "4f", 0.3013, 0.1099, 0.6473], ["O", "2e", 0.3603, 0.25, 0.4093], ["O", "2e", 0.5028, 0.25, 0.8556], ["O", "2e", 0.6885, 0.25, 0.483], ["O", "2e", 0.7615, 0.25, 0.7127], ["N", "2e", 0.0712, 0.25, 0.8954], ["N", "2e", 0.8057, 0.25, 0.0513], ["S", "2e", 0.1766, 0.25, 0.1449]], "relaxed_in": "r²SCAN+rVV10", "starting_structure": "a measured one from the Crystallography Open Database"}, "values": {"sites": {"C1": {"Vzz_1e21_V_per_m2": 1.57, "asymmetry": 0.78}, "C2": {"Vzz_1e21_V_per_m2": 0.84, "asymmetry": 0.56}, "C3": {"Vzz_1e21_V_per_m2": 3.72, "asymmetry": 0.72}, "C4": {"Vzz_1e21_V_per_m2": 3.86, "asymmetry": 0.29}, "C5": {"Vzz_1e21_V_per_m2": -2.71, "asymmetry": 0.16}, "C6": {"Vzz_1e21_V_per_m2": -2.56, "asymmetry": 0.66}, "H1": {"Vzz_1e21_V_per_m2": 2.64, "asymmetry": 0.23, "isotope": "2H", "quadrupole_coupling_size_MHz": 0.183, "highest_NQR_line_MHz": 0.147}, "H2": {"Vzz_1e21_V_per_m2": 2.81, "asymmetry": 0.08, "isotope": "2H", "quadrupole_coupling_size_MHz": 0.194, "highest_NQR_line_MHz": 0.15}, "H3": {"Vzz_1e21_V_per_m2": 2.41, "asymmetry": 0.22, "isotope": "2H", "quadrupole_coupling_size_MHz": 0.166, "highest_NQR_line_MHz": 0.134}, "H4": {"Vzz_1e21_V_per_m2": 1.74, "asymmetry": 0.3, "isotope": "2H", "quadrupole_coupling_size_MHz": 0.12, "highest_NQR_line_MHz": 0.099}, "H5": {"Vzz_1e21_V_per_m2": 2.61, "asymmetry": 0.22, "isotope": "2H", "quadrupole_coupling_size_MHz": 0.18, "highest_NQR_line_MHz": 0.145}, "H6": {"Vzz_1e21_V_per_m2": 2.99, "asymmetry": 0.06, "isotope": "2H", "quadrupole_coupling_size_MHz": 0.206, "highest_NQR_line_MHz": 0.158}, "H7": {"Vzz_1e21_V_per_m2": 2.69, "asymmetry": 0.05, "isotope": "2H", "quadrupole_coupling_size_MHz": 0.186, "highest_NQR_line_MHz": 0.141}, "O1": {"Vzz_1e21_V_per_m2": -14.4, "asymmetry": 0.1, "isotope": "17O", "quadrupole_coupling_size_MHz": 8.9, "highest_NQR_line_MHz": 2.66}, "O2": {"Vzz_1e21_V_per_m2": -11.6, "asymmetry": 0.7, "isotope": "17O", "quadrupole_coupling_size_MHz": 7.18, "highest_NQR_line_MHz": 2.0}, "O3": {"Vzz_1e21_V_per_m2": 11.1, "asymmetry": 0.12, "isotope": "17O", "quadrupole_coupling_size_MHz": 6.88, "highest_NQR_line_MHz": 2.06}, "O4": {"Vzz_1e21_V_per_m2": -10.2, "asymmetry": 0.88, "isotope": "17O", "quadrupole_coupling_size_MHz": 6.32, "highest_NQR_line_MHz": 1.71}, "N1": {"Vzz_1e21_V_per_m2": -6.18, "asymmetry": 0.69, "Vzz_axis": "along b", "isotope": "14N", "quadrupole_coupling_size_MHz": 3.05, "highest_NQR_line_MHz": 2.82}, "N2": {"Vzz_1e21_V_per_m2": -5.78, "asymmetry": 0.6, "Vzz_axis": "along b", "isotope": "14N", "quadrupole_coupling_size_MHz": 2.86, "highest_NQR_line_MHz": 2.57}, "S": {"Vzz_1e21_V_per_m2": 18.7, "asymmetry": 0.77, "isotope": "33S", "quadrupole_coupling_size_MHz": 31.4, "highest_NQR_line_MHz": 17.2}}}, "ground_state": {"method": "r²SCAN+rVV10", "program": "dft", "energy_above_hull_meV_per_atom": 169, "magnetic_order": "none"}, "notes_on_the_results": {"notes": ["By Löwdin's projections, N1's p orbital along the axis of Vzz holds 1.61 electrons, and the two across it 1.31 each on average; N2's p orbital along the axis of Vzz holds 1.53 electrons, and the two across it 1.24 each on average. These counts move charge from anions to cations, so they compare only between sites with like neighbours, and to about 0.03 electron. In our tests such counts followed large changes of a gradient, but not always those of about 10%.", "Where the asymmetry is near 1, Vzz's sign and axis say little.", "The remaining notes are on the crystal's structure and ground state.", "Its volume ends 8% smaller than in the measured structure from which it began. The calculation leaves out thermal and zero-point expansion.", "The crystal's relaxation began in space group P2_1 with 42 atoms in the primitive cell, and ended within 0.03 Å of the higher symmetry of space group P2_1/m."]}, "run_times": {"this_property": ["r²SCAN+rVV10 single point with electric field gradients (42 atoms, 90 k-points): 20 s on 16 vCPUs (AMD EPYC).", "r²SCAN+rVV10 single point (42 atoms, 90 k-points): 20 s on 16 vCPUs (AMD EPYC).", "Together these used 11 vCPU-minutes."]}}